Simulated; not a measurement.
{"series": "Core levels after adsorption of the hydrides of C, N, O and F on bare Ru(0001)", "what_changes": "the element", "about": "These values are gathered from the members' own records, and the series may have further members that aren't given here. A pair of members is compared in the methods that have both. The methods disagree on it if two put it in opposite orders, each by more than any stated margin, and it's otherwise too close to tell if one is within that margin. Signs are counted likewise. A percentage is null where the mean size is within the margin. Agreement between methods doesn't show that they're right.", "quantities": [{"quantity": "shift of the named atom's line from the free molecule's, in eV", "methods_and_checks": ["Plane-wave PAW DFT in VASP 6.6.1, as the difference of total energies with and without a core hole, corrected on a surface for the hole's periodic images. Each functional takes the same structure, which r²SCAN+rVV10 in our DFT code relaxed, mostly from a learned potential's proposal. Each element's binding energies are tied to one measured line, so the functionals' agreement on their size shows little, and it's their changes between members that test them. The runs have a frozen core, and on our test molecules r²SCAN's 2p shifts of Al, Si, P and S were on average 6 to 7% larger than all-electron PySCF's, by up to 0.6 eV, and some metals' were off by as large a share or more. A small shift whose initial- and final-state parts nearly cancel can be off by a larger one. A member with unlike atoms of an element gives the sort that its note names. Unless the quantity names an element, that atom can be of another element from one member to the next, as the one that binds comes first. Outside metals each face has its own zero, its vacuum level, so a change of binding energy between faces includes that of their potentials, and spectra wouldn't show it as it stands. Members can differ in their site and coverage, and their own records have the known errors."], "members": [{"member": "NH3", "note": "1s of N in NH3, bonded to 3 H, and to Ru of the surface; counted from free NH3's N bonded to 3 H", "r²SCAN": -0.54, "RPBE": -0.75, "PBEsol": -0.49}, {"member": "H2O", "note": "1s of O in H2O, bonded to 2 H, and to Ru of the surface; counted from free H2O's O bonded to 2 H", "r²SCAN": -1.63, "RPBE": -1.89, "PBEsol": -1.62}], "agreement": {"margin": 0.1, "all methods": {"on_each_member's_sign": {"agree": 2, "disagree": 0}, "on_each_pair's_order": {"agree": 1, "disagree": 0}}, "RPBE against r²SCAN": {"on_each_member's_sign": {"agree": 2, "disagree": 0}, "on_each_pair's_order": {"agree": 1, "disagree": 0}, "mean_difference": -0.235, "mean_absolute_difference_as_percent_of_the_mean_size": 21.7, "mean_absolute_difference_in_changes_between_members_as_percent_of_their_mean_size": 4.6}, "PBEsol against r²SCAN": {"on_each_member's_sign": {"agree": 2, "disagree": 0}, "on_each_pair's_order": {"agree": 1, "disagree": 0}, "mean_difference": 0.03, "mean_absolute_difference_as_percent_of_the_mean_size": 2.8, "mean_absolute_difference_in_changes_between_members_as_percent_of_their_mean_size": 3.7}}}, {"quantity": "shift from the substrate's own line, of a surface atom that the species has changed, in eV", "methods_and_checks": ["Plane-wave PAW DFT in VASP 6.6.1, as the difference of total energies with and without a core hole, corrected on a surface for the hole's periodic images. Each functional takes the same structure, which r²SCAN+rVV10 in our DFT code relaxed, mostly from a learned potential's proposal. Each element's binding energies are tied to one measured line, so the functionals' agreement on their size shows little, and it's their changes between members that test them. The runs have a frozen core, and on our test molecules r²SCAN's 2p shifts of Al, Si, P and S were on average 6 to 7% larger than all-electron PySCF's, by up to 0.6 eV, and some metals' were off by as large a share or more. A small shift whose initial- and final-state parts nearly cancel can be off by a larger one. A member with unlike atoms of an element gives the sort that its note names. Unless the quantity names an element, that atom can be of another element from one member to the next, as the one that binds comes first. Outside metals each face has its own zero, its vacuum level, so a change of binding energy between faces includes that of their potentials, and spectra wouldn't show it as it stands. Members can differ in their site and coverage, and their own records have the known errors."], "members": [{"member": "NH3", "note": "3d5/2 of surface Ru bonded to 9 Ru, and to N of the species", "r²SCAN": -0.15, "RPBE": -0.15, "PBEsol": -0.13}, {"member": "H2O", "note": "3d5/2 of surface Ru bonded to 9 Ru, and to O of the species", "r²SCAN": -0.17, "RPBE": -0.18, "PBEsol": -0.14}], "agreement": {"margin": 0.1, "all methods": {"on_each_member's_sign": {"agree": 2, "disagree": 0}, "on_each_pair's_order": {"agree": 0, "disagree": 0, "too_close_to_tell": 1}}, "RPBE against r²SCAN": {"on_each_member's_sign": {"agree": 2, "disagree": 0}, "on_each_pair's_order": {"agree": 0, "disagree": 0, "too_close_to_tell": 1}, "mean_difference": -0.005, "mean_absolute_difference_as_percent_of_the_mean_size": 3.1, "mean_absolute_difference_in_changes_between_members_as_percent_of_their_mean_size": null}, "PBEsol against r²SCAN": {"on_each_member's_sign": {"agree": 2, "disagree": 0}, "on_each_pair's_order": {"agree": 0, "disagree": 0, "too_close_to_tell": 1}, "mean_difference": 0.025, "mean_absolute_difference_as_percent_of_the_mean_size": 15.6, "mean_absolute_difference_in_changes_between_members_as_percent_of_their_mean_size": null}}}]}